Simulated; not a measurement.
{"formula": "Y5AgSi2", "space_group": "I4/mcm", "property": "orbital make-up of the electronic states", "method": {"name": "r²SCAN, with Löwdin's projections of the states", "program": "our DFT code", "known_error": "In our tests on 61 crystals, our DFT code and VASP agreed within 0.05 eV on a centre and 1 point on a share nine times in ten, but another choice of orbitals often changes a share by 10 to 60% of itself, and typically moves a centre by 0.1 eV, or by 0.3 for an early metal's d and 0.7 for a metal's p."}, "notes": ["Our DFT code projects the states on free atoms' orbitals, made orthogonal by Löwdin's method, and our own script averages over energy, so counts and shares are approximate.", "A shell's centre is the mean energy of the middle 80% of its filled states, over all its element's atoms, and its marks are the means around their 10% and 90% points. Its count includes its share of the bonds, so a formally empty shell has one too.", "Energies are from the Fermi level, and states are counted down to −12 eV, or −17 for Y 4d and Si 3p. A shell may have gaps between its marks, so its centre is a mean and needn't be a level. Weight in a distant band can pull a mark far out, and the centre too.", "Densities of states are of both spins, and are converged to about 5%, except beside narrow peaks and in dips. Those at the Fermi level are averaged over about 0.1 eV, so beside a steep edge they take in its tail.", "The rest of the states lies in shells that aren't named, such as most elements' outer s, or in no orbital, as between the atoms. Most metals' empty p shells aren't projected on, so their neighbours' counts and shares take in part of that weight.", "The d shell of Y is wide enough to take in part of the neighbours' states, so its weight in the filled states and at the Fermi level can be too high."], "structure": {"cell": {"a": 7.505, "c": 14.39}, "sites": [["Y", "4c", 0, 0, 0], ["Y", "16l", 0.1715, 0.6715, 0.1405], ["Ag", "4a", 0, 0, 0.25], ["Si", "8h", 0.3775, 0.8775, 0]], "relaxed_in": "r²SCAN", "starting_structure": "a calculated one from the Alexandria database"}, "values": {"filled_shells": {"Y 4d": {"electrons_per_atom": 2.0, "centre_eV": -1.65, "lower_mark_eV": -5.1, "upper_mark_eV": -0.2}, "Ag 4d": {"electrons_per_atom": 9.7, "centre_eV": -5.08, "lower_mark_eV": -5.1, "upper_mark_eV": -5.0}, "Si 3p": {"electrons_per_atom": 3.1, "centre_eV": -2.51, "lower_mark_eV": -4.5, "upper_mark_eV": -1.0}}, "states_at_the_fermi_level_per_eV_per_atom": 0.61, "mean_states_per_eV_per_atom_in_ranges_from_the_fermi_level": {"−1.5 to 0 eV": 0.69, "−0.3 to 0 eV": 0.73, "0 to 0.3 eV": 0.88, "0 to 1.5 eV": 0.95}, "shares_at_the_fermi_level_percent": {"Y 4d": 77, "Si 3p": 6, "Ag 4d": 1, "the rest": 16}, "states_at_the_fermi_level_per_eV_per_atom_of_its_element": {"Y 4d": 0.76, "Ag 4d": 0.032, "Si 3p": 0.14}}, "ground_state": {"method": "r²SCAN", "program": "our DFT code", "energy_above_hull_meV_per_atom": 35, "magnetic_order": "none"}, "notes_on_the_results": {"notes": ["Within 1.5 eV of the Fermi level the density of states, per eV and atom and averaged over about 0.1 eV, is highest (1.36) at +0.60 eV. It stays above half of that from +0.08 to +1.13 eV. Within 1.5 eV of the Fermi level it is lowest (0.44) at the upper end of that range."]}, "run_times": {"this_property": ["Our DFT code, r²SCAN single point with density of states (16 atoms, 6×6×6 k-mesh, 10×10×10 k-mesh for the density of states): 32 s on 16 vCPUs (AMD EPYC)."]}}